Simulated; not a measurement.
{"formula": "Ba3Ag2Ge4", "space_group": "C2/m", "property": "plasma frequency and Fermi velocity", "method": {"name": "r²SCAN", "program": "The DFT code and BoltzTraP2 26.3.1", "known_error": "In our tests on 28 metals, its plasma frequencies missed the measured ones by 13% in the median and were mostly too high, most of all in the magnets Fe and FeSn, at 1.7 and 2.6 times the measured."}, "notes": ["BoltzTraP2 interpolated the bands from 4537 irreducible k-points. The sums over the Fermi surface are at 300 K, without spin–orbit coupling. The plasma frequency is Drude's, unscreened. All electrons are taken to have one mean free path λ, which isn't calculated. Correlations that make electrons heavier are left out.", "These are the figures of the magnetic order that is given, and can change much with that order."], "caution": "The crystal's structure or ground state is in some doubt; see the notes after the results.", "values": {"plasma_frequency_eV": 2.39, "rms_fermi_velocity_1e5_m_per_s": 3.45, "resistivity_times_mean_free_path_1e-16_ohm_m2": 35.9, "lowest_plasma_frequency_eV": 1.17, "highest_plasma_frequency_eV": 3.17, "resistivity_times_mean_free_path_along_best_axis_1e-16_ohm_m2": 22.8, "resistivity_times_mean_free_path_along_worst_axis_1e-16_ohm_m2": 85.4, "spin_polarisation_of_current_percent": 3}, "structure": {"cell": {"a": 12.589, "b": 4.453, "c": 9.232, "beta": 96.32}, "sites": [["Ba", "2a", 0, 0, 0], ["Ba", "4i", 0.3326, 0, 0.3317], ["Ag", "4i", 0.3913, 0, 0.7196], ["Ge", "4i", 0.0517, 0, 0.3947], ["Ge", "4i", 0.2801, 0, 0.9433]], "relaxed_in": "r²SCAN", "starting_structure": "a calculated one from the Alexandria database"}, "ground_state": {"method": "r²SCAN", "program": "dft", "energy_above_hull_meV_per_atom": 35, "magnetic_order": "ferromagnetic", "kind_of_order_is_decided_in_this_method": false}, "notes_on_the_results": {"notes": ["The plasma frequency is 3.17 eV along b, 2.39 at 13° from [10−1] and 1.17 at 5° from [101], with a root mean square of 2.39.", "The resistivity times λ is 22.8 × 10⁻¹⁶ Ω m² along b, 35.6 at 7° from [10−1] and 85.4 at 10° from [101], with a harmonic mean of 35.9.", "The mean plasma frequency is 1.71 eV for the majority spin and 1.66 eV for the minority spin, which add in squares. In these sums the two spins have 0.28 and 0.24 states per eV and atom, with root-mean-square velocities of 3.37 and 3.53 × 10⁵ m/s. With one relaxation time, the current's spin polarisation is 3%, in favour of the majority spin.", "The remaining notes are on the crystal's structure and ground state.", "The magnetic order is undecided, since a rougher run with opposed spins, which are slight within the atomic spheres, ended near or below parallel spins and wasn't followed up. DFT often gives a metal weak moments that the real one lacks, so this one's may not be real."]}, "run_times": {"this_property": ["r²SCAN single point with band energies, 14 runs (9 atoms, 384 k-points, spin-polarised): from 36 s (bands at 104 k-points) to 77 s (bands at 907 k-points) on 16 vCPUs (AMD EPYC), summing to 14 min.", "BoltzTraP2, band interpolation and Boltzmann transport, 4 runs (9 atoms, 9 bands): from 3 s (104 irreducible k-points) to 18 s (1,643 irreducible k-points) on 4 vCPUs (AMD EPYC), summing to 31 s.", "BoltzTraP2, band interpolation and Boltzmann transport (9 atoms, 9 bands, 4,537 irreducible k-points): 1.7 min on 32 vCPUs (AMD EPYC).", "Together these used 4.6 vCPU-hours."]}}